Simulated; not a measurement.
{"formula": "FeSi2", "space_group": "P4/mmm", "property": "magnetic moments under pressure", "method": {"name": "r²SCAN, from cells of slightly less and more volume with the shape and atoms relaxed, at 0 K", "program": "dft", "known_error": "In our tests of r²SCAN on three strongly magnetic metals, the net moment's fall with pressure was within 12% of the measured one in two of them, but three times too small in YFe₂, and in 29 crystals whose d ln m/d ln V was 1 or more, another meta-GGA found no magnetic order in half, and typically differed by a factor of two in the rest."}, "notes": ["The remaining notes are on the crystal's structure and ground state.", "A real form can lie above another if it is made at high pressure or temperature. DFT can also misrank two forms, as r²SCAN puts rutile above anatase, and hcp Co above bcc.", "r²SCAN puts the magnetic metals Cr, Fe and Co too low in energy beside many of their compounds, so one that has been made can seem unstable, most of all where that element is among its competing phases."], "caution": "The crystal's structure or ground state is in some doubt; see the notes after the results.", "values": {"log_moment_slope_with_log_volume": 5.84, "hydrostatic_bulk_modulus_GPa": 193}, "measured": ["Measured: bulk modulus 182 GPa (α)."], "structure": {"cell": {"a": 2.684, "c": 5.102}, "sites": [["Fe", "1a", 0, 0, 0], ["Si", "2h", 0.5, 0.5, 0.2708]], "relaxed_in": "r²SCAN", "starting_structure": "a calculated one from the Materials Project"}, "ground_state": {"method": "r²SCAN", "program": "dft", "energy_above_hull_meV_per_atom": 71, "magnetic_order": "ferromagnetic", "kind_of_order_is_decided_in_this_method": false}, "notes_on_the_results": {"notes": ["With 2% less and more volume (steps of 0.02 in ln V), and the shape and atoms relaxed, in the same magnetic order, the pressure changes by +4.05 and −3.68 GPa, which is a bulk modulus of 193 GPa. Each 1% of volume changes a by 0.39% and c by 0.21%.", "The integral of the spin density's size, which is 0.08 μB per atom, changes by −10.64% when squeezed and by +12.73% when stretched, so d ln m/d ln V is 5.84. The net moment changes by −0.012 and +0.015 μB per formula unit.", "The remaining notes are on the crystal's structure and ground state.", "The crystal lies 71 meV per atom above another structure of this formula, a measured one (COD 2106045) in space group Cmce.", "The magnetic order is undecided, since the lowest states are too close to rank with confidence. DFT often gives a metal weak moments that the real one lacks, so this one's may not be real."]}, "run_times": {"this_property": ["r²SCAN relaxation in a fixed cell, 5 runs (3 atoms, 5,776 k-points, spin-polarised): from 13 s (2 steps) to 23 s (3 steps) on 16 vCPUs, summing to 78 s."]}}